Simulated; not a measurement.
{"formula": "Mn3Si2Te6", "space_group": "P-31c", "property": "Bader charges", "method": {"name": "r²SCAN+rVV10, with Bader's analysis of the density", "program": "our DFT code", "known_error": "In our tests on over 100 crystals, our DFT code's and VASP's mean charges of an element differed by 0.01 e in the median, and by about 0.3 e at most, in perchlorates, where our DFT code's match a calculation with all the electrons."}, "notes": ["A Bader charge is not an oxidation state: in a salt it's usually smaller, and in an alloy it also counts how the atoms share the space.", "Our own script averages the atoms' charges, and gives any maximum of the density on a bond between two like atoms of a non-metal or metalloid to those atoms.", "The values leave out spin–orbit coupling.", "The remaining notes are on the crystal's structure and ground state.", "A crystal with this formula and space group has been made, but this one began from another, predicted structure, and needn't have the same arrangement of atoms.", "Without a U, the gap in r²SCAN+rVV10 of a compound with moments on an open d shell can be several times too narrow.", "r²SCAN+rVV10 can choose the wrong magnetic order, or give one to a crystal that really has none."], "values": {"mean_charges_e": {"Mn": 1.01, "Si": 0.71, "Te": -0.74}, "mean_basin_volumes_Å3": {"Mn": 13.9, "Si": 16.7, "Te": 38.1}}, "structure": {"cell": {"a": 7.08, "c": 13.991}, "sites": [["Mn", "2c", "1/3", "2/3", 0.25], ["Mn", "4f", "1/3", "2/3", 0.5081], ["Si", "4e", 0, 0, 0.1656], ["Te", "12i", 0.012, 0.3516, 0.1223]], "relaxed_in": "r²SCAN+rVV10", "starting_structure": "a calculated one from the Materials Project"}, "ground_state": {"method": "r²SCAN+rVV10", "program": "our DFT code", "energy_above_hull_meV_per_atom": 30, "magnetic_order": "ferrimagnetic"}, "run_times": {"this_property": ["Our DFT code, r²SCAN+rVV10 single point with Bader charges (22 atoms, 108 k-points, spin-polarised): 56 s on 16 vCPUs (Intel Xeon)."]}}